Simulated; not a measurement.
{"title": "Self-diffusion of Rh in RhSi, by Rh vacancies", "series": ["Guests in RhSi, on the Rh site"], "method": "Plane-wave PAW DFT in our DFT code, in a neutral periodic cell of the ideal crystal, of fixed size, at 0 K, with no zero-point energy or spin–orbit coupling. The learned potential PET-OMat-S 1.0 proposed starting structures, and gives none of the values. r²SCAN relaxed them with quicker settings: a 2×2×2 k-mesh, a smearing of 0.2 eV, coarser grids, larger cores for a host's late metals, and plane waves that fade out around 390 eV. r²SCAN's energies are single points at those structures, on a 6×6×5 mesh (interpolated from a coarser one) with that cutoff at 450 eV and a search for lower electronic and magnetic states, and are extrapolated from a smearing of 0.1 eV to none. PBEsol, RPBE and optB86b-vdW gave single points on the coarse mesh, with spin only where r²SCAN has moments and with those structures stretched to each one's own lattice, and take r²SCAN's correction for the mesh.", "search": "The potential found 12 forms and tried 56 paths between them. r²SCAN then made 16 relaxations, screened the saddles that could matter by single points, and made 12 climbing-image elastic bands, from bent starts. No saddle's vibrations were calculated. The search allows one vacancy, within 5.2 Å of the guest, and at most one host atom on a wrong site, so it leaves out clusters of vacancies. This is diffusion through the perfect lattice, while in a real film grain boundaries are often much faster.", "definitions": "The guest is one marked atom of the host's. The migration barrier is the highest saddle of the lowest path found on which the guest can travel without end, over the defect's lowest form. The activation energy also has the cost of making the vacancy. A removed host atom goes to a reservoir at either of two limits. Each is where the host meets that pure element (face-centred cubic Rh; diamond-cubic Si) or, if that comes first, where the other element's vacancies cost nothing. Each method has its own limits, which are named as in r²SCAN. These are outer bounds, which ignore antisites, the host's other compounds and any that the guest would form. A relaxation volume is by how much the defect would swell the crystal at a fixed shape (which the bulk modulus also assumes), and directions are on the conventional cell's three axes.", "known_errors": "Against measurements, the main method's activation energies with equilibrium vacancies, taken at a pure element's chemical potential or midway between the two and not at these records' narrower limits, were 51% off on average (2.25 eV, and at worst 101% too high, for Mo in MoSi₂) for 10 cases in TiC, ZrC, NbC, NiAl, MoSi₂, TiSi₂, CoSi₂ and TiN, and 9 were too high. That misses our mark for the values. The other functionals erred alike. The cell's size and the search's limits explain a part. The rest, which wasn't tested, is probably that real samples are off stoichiometry, and diffuse by clusters of defects or along boundaries. So diffusion in a real film may be many decades faster. The barrier wasn't checked apart from the other terms. In tests, a final mesh 1.6 times as dense moved 9 barriers by 0.01 eV on average (0.4% of their size, and 0.03 eV at most), and 21 vacancies' formation energies by 0.03 eV on average (1.4% of their size, and 0.13 eV at most). Cells of twice the size moved 14 barriers by 0.09 eV on average (3.0% of their size, and 0.39 eV at most), and 12 vacancies' formation energies by 0.07 eV on average (2.3% of their size, and 0.29 eV at most). VASP in our DFT code's place moved 7 barriers by 0.01 eV on average (0.3% of their size, and 0.02 eV at most), and 4 vacancies' formation energies by 0.01 eV on average (0.3% of their size, and 0.02 eV at most). The search can miss a lower path or form. Of 53 routes that a test searched again, twice as hard and with other potentials, 4 ended with a saddle or a resting form over 0.1 eV lower, and 2 with one that much higher, by up to 23% of the barrier. ", "host": {"name": "RhSi", "structure": "MnP type", "space_group": "Pnma (62)", "r²SCAN lattice constants, Å": [5.545, 3.092, 6.376], "r²SCAN bulk modulus, GPa": 218, "supercell": "96 sites, at least 11.26 Å from their images", "formation energy, eV per atom": {"r²SCAN": -0.85, "PBEsol": -0.88, "RPBE": -0.79, "optB86b-vdW": -0.78}, "r²SCAN mean Bader charges, e": {"Rh": -0.81, "Si": 0.81}, "r²SCAN chemical potentials, in eV from the pure elements'": {"Rh-rich": {"Rh": 0.0, "Si": -1.69}, "Si-rich": {"Rh": -1.69, "Si": 0.0}}}, "values": {"migration barrier, eV": {"r²SCAN": 2.82, "PBEsol": 2.85, "RPBE": 2.52, "optB86b-vdW": 2.66}, "vacancy's formation energy, eV": {"against pure Rh": {"r²SCAN": 2.96, "PBEsol": 2.87, "RPBE": 2.72, "optB86b-vdW": 2.73}, "Rh-rich": {"r²SCAN": 2.96, "PBEsol": 2.87, "RPBE": 2.72, "optB86b-vdW": 2.73}, "Si-rich": {"r²SCAN": 1.27, "PBEsol": 1.1, "RPBE": 1.14, "optB86b-vdW": 1.16}}, "activation energy with equilibrium vacancies, eV": {"Rh-rich": {"r²SCAN": 5.78, "PBEsol": 5.72, "RPBE": 5.24, "optB86b-vdW": 5.4}, "Si-rich": {"r²SCAN": 4.09, "PBEsol": 3.95, "RPBE": 3.66, "optB86b-vdW": 3.83}}, "directions": "That barrier is for travel within the (0 0 1) plane or any equivalent. A vacancy that goes further than 5.2 Å from the guest wasn't tried, and might open more directions at that barrier.", "migration barrier in all three dimensions (an upper bound), eV": {"r²SCAN": 3.37, "PBEsol": 3.37, "RPBE": 3.04, "optB86b-vdW": 3.11}, "agreement": "r²SCAN, PBEsol, RPBE and optB86b-vdW put the migration barrier from 2.52 to 2.85 eV, a spread of 12% of r²SCAN's value."}, "rates": {"about": "Each is log₁₀ of a rate in s⁻¹, as ν exp(−E/kT) with that functional's energy. ν is 3.7 THz, the frequency in a sine-shaped well of the limiting hop's r²SCAN height, length and mass. That leaves out the entropy and the number of equivalent hops, which can add two or more decades, and an error of 0.1 eV is 0.75 decades at 400 °C.", "one vacancy's passages over the highest saddle": {"100 °C": {"r²SCAN": -25.5, "PBEsol": -25.9, "RPBE": -21.5, "optB86b-vdW": -23.4}, "400 °C": {"r²SCAN": -8.5, "PBEsol": -8.8, "RPBE": -6.3, "optB86b-vdW": -7.4}, "800 °C": {"r²SCAN": -0.7, "PBEsol": -0.8, "RPBE": 0.7, "optB86b-vdW": 0.1}}}, "the lowest form, in r²SCAN": {"form": "The guest is on a site of Rh, 0.03 Å from its centre. Empty site: Rh (3.1 Å from the guest).", "guest's nearest atoms' distances, Å": {"Si": [2.4, 2.41, 2.42, 2.46, 2.48, 2.5], "Rh": [2.83, 2.84, 3.0, 3.0, 3.08]}, "guest's Bader charge, e": -0.87, "guest's Bader volume, Å³": 17.1, "guest's moment, μB": 0.0, "relaxation volume, Å³": -4.1, "atoms around the guest (x y z from it, Å)": "Si -1.03 1.53 1.53; Si -1.02 -1.62 1.47; Si -1.76 -0.05 -1.66; Si 1.01 -0.02 2.24; Si 1.68 -1.60 -0.88; Si 1.75 1.52 -0.93; Rh -2.77 -0.03 0.59; Rh 2.77 -0.03 0.61; Rh -0.02 1.50 -2.59; Rh -0.03 -1.59 -2.54; Rh 0.00 3.08 -0.01"}, "the highest saddle, in r²SCAN": {"on a hop in which": "an atom of Rh moves 3.16 Å", "that atom's nearest atoms' distances, Å": {"Si": [2.18, 2.29, 2.56, 2.56], "Rh": [2.7]}, "guest's nearest atoms' distances, Å": {"Si": [2.37, 2.38, 2.39, 2.54, 2.58, 2.61], "Rh": [2.91, 3.01, 3.02, 3.04]}, "guest's Bader charge, e": -0.83, "guest's Bader volume, Å³": 17.5, "guest's moment, μB": 0.0, "relaxation volume, Å³": 1.8, "atoms around the guest (x y z from it, Å)": "Si -1.62 -0.02 -1.73; Si -0.96 1.59 1.49; Si -0.78 -1.51 1.68; Si 1.13 0.06 2.27; Si 1.86 -1.51 -0.94; Si 1.85 1.59 -0.94; Rh 2.85 0.05 0.58; Rh 0.12 -1.51 -2.60; Rh 0.00 -3.02 0.00; Rh 0.10 1.59 -2.59; Rh 0.12 3.11 -0.01; Rh -2.81 -1.51 0.62"}, "path": {"about": "Energies here are r²SCAN's with the quicker settings, over form A, which is the lowest with the final ones. These hops can be repeated without end, and each round advances the guest by 2.77 Å along [1 0 0] on average.", "forms": {"A": {"energy, eV": 0.0, "form": "The guest is on a site of Rh, 0.03 Å from its centre. Empty site: Rh (3.1 Å from the guest)."}, "B": {"energy, eV": 0.0, "form": "The guest is on a site of Rh, 0.01 Å from its centre. Empty site: Rh (4.2 Å from the guest)."}, "C": {"energy, eV": 0.0, "form": "The guest is on a site of Rh, 0.07 Å from its centre. Empty site: Rh (2.8 Å from the guest)."}, "D": {"energy, eV": 0.0, "form": "The guest is on a site of Rh, 0.06 Å from its centre. Empty site: Rh (2.8 Å from the guest)."}, "E": {"energy, eV": 0.0, "form": "The guest is on a site of Rh, 0.01 Å from its centre. Empty site: Rh (4.2 Å from the guest)."}}, "hops": [{"from": "A", "to": "B", "in which": "an atom of Rh moves 2.72 Å", "top, eV": 2.67}, {"from": "B", "to": "C", "in which": "an atom of Rh moves 3.15 Å", "top, eV": 2.86}, {"from": "C", "to": "D", "in which": "the guest moves 2.72 Å", "top, eV": 2.67}, {"from": "D", "to": "E", "in which": "an atom of Rh moves 3.16 Å", "top, eV": 2.86}, {"from": "E", "to": "A", "in which": "an atom of Rh moves 2.72 Å", "top, eV": 2.67}]}, "run_times": ["r²SCAN relaxation of the perfect supercell, in our DFT code (96 atoms): 36 s on 16 vCPUs (AMD EPYC).", "r²SCAN single points at the full cutoff, on the fine mesh with a search for lower electronic states, and on the coarse mesh, in our DFT code, 10 runs (95 to 96 atoms): 31 to 77 s each on one H100.", "single points in PBEsol, RPBE, optB86b-vdW, in our DFT code, 3 runs (95 to 96 atoms): 8 to 49 s each on one H100.", "relaxations of a reference crystal or molecule in each functional, in our DFT code, 6 runs (1 to 8 atoms): 6 to 69 s each on 8 vCPUs (AMD EPYC).", "a search for forms and paths with the learned potential PET-OMat-S 1.0, which only proposes structures (95 atoms): 357 s on 8 vCPUs (AMD EPYC).", "a stretch of the search for the lowest path, which is many r²SCAN relaxations and elastic bands, in our DFT code (95 atoms): 310 s on one H100.", "a search for single sites' forms with the learned potential PET-OMat-S 1.0, which only proposes structures (95 atoms): 259 s on 4 vCPUs (AMD EPYC).", "r²SCAN relaxations of one site, in our DFT code (95 atoms): 76 s on 8 vCPUs (AMD EPYC)."]}